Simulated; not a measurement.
{"material": "amorphous SiO₂/largely crystalline HfO₂ with an oxide layer of 75% W and 25% Ce", "family": "dipole layers between amorphous silica and largely crystalline hafnia", "design": {"dopant": "W", "codopant": "Ce", "share": 25}, "added_cations_1e14_per_cm2": {"Ce": 1.81, "W": 5.44}, "method": "Learned potentials made this structure. NEP89 quenched the two films, and PET-MAD relaxed them, and then, with every mass set to 25 u, melted the middle of the stack at 5000 K, held it at 3200 K for 4.5 ps, cooled it to 1400 K in 9 ps and then to 100 K, and relaxed it. r²SCAN at 500 eV (PAW, Γ point, dipole correction) then relaxed it for up to 12 steps, towards 0.12 eV/Å. Atoms tagged 0 stayed where the potentials put them, and those tagged 2 moved as one body. The undoped stacks' and crystalline oxides' values were calculated beforehand in the DFT code, with the same PAW files. A threshold shift is the vacuum step of a blank, which is the same stack with a layer of HfO₂, less this stack's.", "check_against_measurements": "This method missed its check: for six elements, differences between mean shifts were 0.32 V off, where 0.25 was allowed and predicting no change gives 0.44. That supports a large change's direction, and not its size. The other quantities are unchecked. No measured shift was compared for Ce. No measured shift was compared for W.", "limits": "There is no silicon channel, gate metal or fixed charge, and the layer was put at the interface by hand. The potentials have no explicit long-range electrostatics. PET-MAD's energies favour large dipoles more than r²SCAN's do, so it probably exaggerates differences between layers. The slab's free faces can set its gap. The melt's height is fixed by an assumed volume for each oxide, which the added thickness mostly repeats.", "note": "This is one small glass. Its step scatters from glass to glass by 0.6 to 1.2 V, depending on the layer, so only the mean of many is a prediction. A state's shares are as the DFT code divides it among the atoms, and another division would give other shares.", "zero_of_the_shifts": "The blank only adds HfO₂ to HfO₂, which should shift nothing, yet its vacuum step lies 0.26 ± 0.05 V from that of the stack with no layer, for an unknown cause. So the zero of these shifts is unsure by about that much, and those from the blank were mostly more negative than the measured ones.", "threshold_shift_of_all_cells_V": {"mean": -0.38, "standard_error": 0.066, "cells": 123, "mean_from_the_stack_with_no_layer": -0.108}, "r2SCAN": {"vacuum_step_hafnia_less_silica_eV": -1.466, "slab_gap_eV": 1.457, "highest_filled_state_shares": {"O": 0.93, "Si": 0.0, "Hf": 0.05, "W": 0.0, "Ce": 0.02}, "lowest_empty_state_shares": {"O": 0.03, "Si": 0.0, "Hf": 0.0, "W": 0.0, "Ce": 0.96}, "threshold_shift_V": -0.31, "largest_force_left_eV_per_angstrom": 0.119, "dopants": {"Ce": {"effective_coordination_number": 4.36, "oxygen_bond_angstrom": 2.208, "share_of_its_oxygens_on_Si": 0.45, "share_of_its_oxygens_on_Hf": 0.55}, "W": {"effective_coordination_number": 4.11, "oxygen_bond_angstrom": 1.809, "share_of_its_oxygens_on_Si": 0.2, "share_of_its_oxygens_on_Hf": 0.48}}, "Si_O_Si_bridges": 41, "oxygens_on_one_Si": 14, "O_O_bonds": 0}, "structure_from_the_learned_potentials": {"cell_angstrom": [10.5, 10.5, 31.0], "elements": "O O Si O Si Si Si O O O O Si O O O O O O O Si O Si O Si O Si Si O O Si O Si O O O O O Si O O Si O Si Si O O Si O O O O Si Si O O O Si O Si O O O O O O O O Si O Si Si O O O O O Hf O O Hf Hf Hf O O Hf O O O O O Hf O O Hf Hf Hf Hf O O O O O Hf O Hf O O O Hf O O O O O O O Hf Hf Hf Hf Hf O Hf Hf O O O O O O Hf O O Hf O O O Hf O O Hf O O O W O O O O O O O O O O W W O O O Ce O Ce O W O O O W O O O O W", "tags": "101011100100100101101010100100100100001110111010000001001110011101100010112121111111211222211212121111211221211222221111112121111111211112211111111111111111111111111111111111", "positions_angstrom": [[3.545, 1.501, 10.148], [4.858, 1.587, 7.706], [5.047, 6.95, 9.579], [4.294, 5.002, 6.784], [0.777, 4.156, 11.07], [3.199, 2.262, 11.547], [1.211, 8.605, 12.119], [9.667, 4.363, 6.188], [8.791, 8.791, 8.332], [1.768, 2.964, 11.56], [9.619, 6.216, 7.852], [8.195, 3.984, 6.809], [0.415, 9.847, 11.465], [8.882, 0.385, 5.237], [7.023, 5.058, 6.453], [10.118, 3.475, 10.178], [2.601, 3.229, 5.972], [3.216, 1.199, 12.75], [7.577, 2.564, 10.689], [2.325, 1.642, 6.073], [8.447, 8.842, 11.57], [7.65, 1.052, 6.083], [2.151, 9.291, 13.252], [9.894, 7.629, 8.588], [4.247, 9.504, 11.703], [5.708, 5.776, 7.041], [1.197, 8.036, 6.312], [6.782, 7.05, 15.038], [0.794, 8.129, 7.91], [0.125, 5.529, 6.758], [5.968, 8.09, 10.331], [8.999, 10.402, 8.337], [2.305, 1.253, 7.676], [4.22, 6.17, 10.726], [0.942, 1.291, 5.33], [7.701, 0.554, 7.635], [5.988, 5.991, 8.628], [3.509, 1.893, 8.583], [6.473, 0.165, 11.256], [1.136, 7.124, 15.443], [2.673, 6.283, 11.207], [0.524, 9.231, 5.46], [5.835, 9.185, 11.55], [3.488, 10.134, 12.985], [2.833, 8.24, 17.208], [8.339, 3.732, 8.406], [1.307, 8.162, 16.678], [3.242, 3.494, 8.592], [4.696, 9.592, 7.149], [5.389, 7.23, 6.379], [7.774, 2.646, 6.03], [4.857, 0.524, 6.448], [4.173, 8.086, 7.057], [8.042, 5.108, 10.676], [3.883, 7.493, 8.55], [3.593, 0.827, 5.464], [8.514, 3.72, 9.994], [4.126, 7.286, 14.772], [9.345, 10.156, 11.314], [1.544, 5.079, 7.418], [6.196, 0.616, 5.549], [6.583, 2.058, 13.1], [2.119, 7.806, 11.04], [9.987, 7.252, 10.144], [0.556, 6.672, 5.691], [9.175, 0.354, 9.856], [1.751, 5.249, 10.352], [10.387, 0.167, 5.817], [2.803, 8.039, 6.196], [2.924, 4.26, 7.187], [7.366, 1.411, 11.798], [10.269, 0.291, 7.427], [5.061, 2.681, 22.499], [8.527, 0.905, 22.934], [6.14, 4.461, 23.939], [4.683, 2.296, 19.139], [1.866, 6.207, 24.916], [5.062, 6.252, 22.591], [0.409, 7.546, 17.889], [1.742, 6.061, 21.038], [0.944, 5.898, 13.898], [9.697, 6.076, 18.239], [1.374, 4.108, 14.868], [8.54, 7.991, 22.973], [9.551, 0.959, 24.694], [9.13, 5.699, 14.16], [3.243, 0.912, 17.219], [6.139, 0.961, 23.946], [8.337, 2.708, 25.041], [3.195, 7.959, 24.878], [7.028, 6.213, 23.321], [2.269, 9.854, 19.341], [2.994, 3.942, 17.29], [1.866, 9.705, 24.92], [4.124, 7.974, 23.052], [7.029, 2.71, 23.322], [1.632, 2.743, 21.262], [8.335, 6.203, 25.036], [5.429, 4.916, 20.495], [0.518, 7.702, 21.296], [2.095, 2.356, 19.291], [10.14, 9.984, 21.032], [9.552, 4.459, 24.681], [7.588, 9.64, 21.234], [6.696, 5.967, 19.466], [3.191, 0.957, 24.867], [0.114, 2.701, 23.978], [8.261, 4.533, 19.18], [7.029, 9.711, 23.324], [8.53, 4.485, 22.969], [2.6, 6.206, 22.988], [8.334, 9.705, 25.047], [0.113, 6.206, 23.98], [0.113, 9.705, 23.989], [6.138, 7.961, 23.948], [0.826, 4.454, 25.754], [4.163, 4.462, 23.005], [4.109, 0.97, 23.041], [3.676, 8.106, 19.0], [9.219, 4.224, 21.052], [4.063, 4.293, 19.167], [0.191, 7.576, 12.857], [9.551, 7.959, 24.69], [8.993, 8.152, 20.99], [3.193, 4.461, 24.866], [3.117, 8.004, 21.067], [7.699, 2.728, 21.365], [2.547, 9.593, 23.06], [2.936, 6.129, 19.295], [8.432, 7.384, 19.176], [6.501, 10.1, 17.992], [5.042, 9.729, 22.498], [0.825, 0.959, 25.763], [8.671, 0.961, 20.77], [10.12, 0.644, 18.802], [0.172, 4.426, 17.349], [10.169, 2.413, 20.778], [1.864, 2.706, 24.914], [0.824, 7.953, 25.761], [0.037, 5.524, 19.915], [1.61, 9.53, 21.216], [3.042, 4.245, 21.056], [0.658, 4.458, 21.912], [2.628, 2.721, 23.09], [7.637, 5.479, 15.093], [7.743, 6.271, 21.329], [7.464, 1.039, 19.13], [6.128, 1.164, 16.925], [6.998, 3.782, 15.263], [5.754, 8.981, 16.419], [4.426, 3.341, 11.908], [5.579, 7.555, 18.925], [4.443, 3.485, 14.655], [5.756, 4.681, 18.014], [0.6, 9.65, 16.376], [3.353, 0.98, 18.898], [5.546, 3.576, 13.372], [8.791, 0.83, 12.311], [8.446, 9.738, 17.204], [4.749, 10.074, 19.089], [7.034, 2.852, 17.661], [0.93, 1.801, 16.543], [8.77, 6.726, 11.774], [8.884, 1.822, 16.595], [9.85, 0.384, 17.12], [8.262, 5.638, 16.754], [0.014, 4.926, 12.271], [2.56, 5.916, 12.786], [1.44, 3.494, 16.547], [6.234, 8.496, 12.995], [2.72, 0.911, 21.35], [4.454, 9.985, 14.28], [6.406, 5.16, 13.261], [5.379, 8.418, 14.752]]}, "structure_after_r2SCAN": {"cell_angstrom": [10.5, 10.5, 31.0], "elements": "O O Si O Si Si Si O O O O Si O O O O O O O Si O Si O Si O Si Si O O Si O Si O O O O O Si O O Si O Si Si O O Si O O O O Si Si O O O Si O Si O O O O O O O O Si O Si Si O O O O O Hf O O Hf Hf Hf O O Hf O O O O O Hf O O Hf Hf Hf Hf O O O O O Hf O Hf O O O Hf O O O O O O O Hf Hf Hf Hf Hf O Hf Hf O O O O O O Hf O O Hf O O O Hf O O Hf O O O W O O O O O O O O O O W W O O O Ce O Ce O W O O O W O O O O W", "tags": "101011100100100101101010100100100100001110111010000001001110011101100010112121111111211222211212121111211221211222221111112121111111211112211111111111111111111111111111111111", "positions_angstrom": [[3.561, 1.511, 10.155], [4.858, 1.587, 7.706], [5.057, 6.962, 9.569], [4.294, 5.002, 6.784], [0.817, 4.163, 11.074], [3.231, 2.25, 11.569], [1.272, 8.588, 12.203], [9.667, 4.363, 6.188], [8.791, 8.791, 8.332], [1.803, 2.968, 11.578], [9.619, 6.216, 7.852], [8.195, 3.984, 6.809], [0.491, 9.84, 11.54], [8.882, 0.385, 5.237], [7.023, 5.058, 6.453], [10.159, 3.5, 10.163], [2.601, 3.229, 5.972], [3.265, 1.185, 12.778], [7.637, 2.592, 10.719], [2.325, 1.642, 6.073], [8.538, 8.858, 11.572], [7.65, 1.052, 6.083], [2.246, 9.268, 13.309], [9.894, 7.629, 8.588], [4.303, 9.543, 11.694], [5.708, 5.776, 7.041], [1.197, 8.036, 6.312], [7.006, 7.034, 14.876], [0.794, 8.129, 7.91], [0.125, 5.529, 6.758], [5.985, 8.127, 10.265], [8.999, 10.402, 8.337], [2.305, 1.253, 7.676], [4.264, 6.19, 10.743], [0.942, 1.291, 5.33], [7.701, 0.554, 7.635], [5.988, 5.991, 8.628], [3.509, 1.893, 8.583], [6.557, 0.161, 11.208], [1.254, 6.993, 15.475], [2.719, 6.271, 11.239], [0.524, 9.231, 5.46], [5.879, 9.197, 11.506], [3.576, 10.121, 13.018], [2.872, 8.001, 17.326], [8.339, 3.732, 8.406], [1.356, 7.964, 16.764], [3.242, 3.494, 8.592], [4.696, 9.592, 7.149], [5.389, 7.23, 6.379], [7.774, 2.646, 6.03], [4.857, 0.524, 6.448], [4.173, 8.086, 7.057], [8.108, 5.144, 10.675], [3.883, 7.493, 8.55], [3.593, 0.827, 5.464], [8.553, 3.746, 9.992], [4.262, 7.196, 14.699], [9.436, 10.171, 11.319], [1.544, 5.079, 7.418], [6.196, 0.616, 5.549], [6.63, 1.989, 13.11], [2.161, 7.793, 11.107], [10.005, 7.262, 10.149], [0.556, 6.672, 5.691], [9.257, 0.348, 9.851], [1.793, 5.256, 10.363], [10.387, 0.167, 5.817], [2.803, 8.039, 6.196], [2.924, 4.26, 7.187], [7.432, 1.403, 11.79], [10.269, 0.291, 7.427], [5.067, 2.342, 22.629], [8.539, 0.581, 23.059], [6.15, 4.118, 24.064], [4.675, 1.986, 19.276], [1.875, 5.864, 25.041], [5.077, 5.907, 22.718], [0.422, 7.28, 17.911], [1.743, 5.75, 21.152], [1.014, 5.796, 13.941], [9.696, 5.854, 18.33], [1.482, 3.991, 14.864], [8.542, 7.626, 23.098], [9.56, 0.615, 24.819], [9.299, 5.49, 14.393], [3.188, 0.644, 17.367], [6.148, 0.617, 24.071], [8.346, 2.365, 25.165], [3.204, 7.616, 25.002], [7.038, 5.87, 23.446], [2.272, 9.536, 19.468], [2.932, 3.689, 17.393], [1.875, 9.361, 25.044], [4.134, 7.627, 23.181], [7.038, 2.366, 23.446], [1.624, 2.431, 21.408], [8.344, 5.86, 25.161], [5.404, 4.652, 20.56], [0.543, 7.394, 21.477], [2.103, 2.097, 19.444], [10.159, 9.668, 21.112], [9.562, 4.116, 24.806], [7.61, 9.31, 21.388], [6.697, 5.663, 19.537], [3.2, 0.613, 24.992], [0.123, 2.358, 24.102], [8.26, 4.234, 19.239], [7.038, 9.367, 23.449], [8.546, 4.144, 23.092], [2.61, 5.872, 23.112], [8.344, 9.361, 25.172], [0.122, 5.863, 24.105], [0.122, 9.361, 24.114], [6.148, 7.617, 24.073], [0.835, 4.111, 25.878], [4.169, 4.124, 23.138], [4.119, 0.625, 23.169], [3.694, 7.799, 19.113], [9.204, 3.937, 21.157], [4.032, 3.97, 19.283], [0.258, 7.54, 12.933], [9.56, 7.616, 24.814], [9.023, 7.834, 21.132], [3.202, 4.117, 24.99], [3.136, 7.688, 21.185], [7.692, 2.41, 21.478], [2.568, 9.277, 23.19], [2.912, 5.822, 19.407], [8.437, 7.127, 19.319], [6.515, 9.807, 18.1], [5.057, 9.383, 22.629], [0.835, 0.616, 25.888], [8.677, 0.648, 20.892], [10.152, 0.422, 18.86], [0.109, 4.254, 17.305], [10.163, 2.105, 20.915], [1.874, 2.362, 25.039], [0.834, 7.61, 25.886], [0.008, 5.282, 20.023], [1.631, 9.209, 21.347], [3.045, 3.931, 21.195], [0.642, 4.157, 22.009], [2.633, 2.38, 23.218], [7.719, 5.391, 15.185], [7.75, 5.899, 21.43], [7.48, 0.692, 19.254], [6.135, 0.893, 17.053], [7.091, 3.697, 15.378], [5.848, 8.777, 16.414], [4.468, 3.319, 11.947], [5.6, 7.278, 18.984], [4.531, 3.379, 14.729], [5.731, 4.351, 18.105], [0.666, 9.45, 16.478], [3.325, 0.684, 19.045], [5.595, 3.498, 13.415], [8.863, 0.842, 12.306], [8.488, 9.516, 17.275], [4.748, 9.778, 19.16], [7.044, 2.591, 17.738], [0.909, 1.642, 16.527], [8.83, 6.753, 11.808], [8.861, 1.606, 16.701], [9.874, 0.168, 17.183], [8.122, 5.653, 16.912], [0.042, 4.928, 12.277], [2.612, 5.848, 12.802], [1.418, 3.333, 16.534], [6.308, 8.467, 12.91], [2.744, 0.589, 21.453], [4.587, 9.926, 14.276], [6.518, 5.044, 13.352], [5.511, 8.331, 14.708]]}, "run_times": ["melt and quench of 2 cells with the learned potential PET-MAD, 64 runs (174 atoms): 2,205 to 5,605 s each on 4 vCPUs (AMD EPYC, Intel Xeon).", "r²SCAN relaxation, 128 runs (174 atoms): 479 to 16,549 s each on 16 vCPUs (AMD EPYC, Intel Xeon).", "HSE06 single point, 4 runs (174 atoms): 662 to 1,140 s each on 16 vCPUs (AMD EPYC, Intel Xeon)."]}